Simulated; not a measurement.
{"material": "amorphous Ga₀.₆Ti₀.₄O₁.₄₆N₀.₁₆ on 4H-SiC", "family": "amorphous insulators on GaN and silicon carbide", "design": {"channel": "4H-SiC", "host": "Ga", "guest": "Ti", "share": 0.4, "nitrogen": 0.1}, "what": "one cell of amorphous Ga₀.₆Ti₀.₄O₁.₄₆N₀.₁₆", "formula": "Ga27Ti18N7O66", "method": "Quenched from the melt with the learned potential PET-MAD, which also gave the vibrations, and relaxed with its cell in r²SCAN (our DFT code). The gap with vibrations is from one snapshot, so its difference from the gap at rest is noisy. A gap is at Γ. It passes over one filled level for every 20 anions, and up to as many empty ones that are spread over fewer than ten atoms. The optical permittivity is from r²SCAN in VASP.", "check_against_measurements": {"summary": "Barriers for holes were compared with 18 photoemission values from three groups, mostly of simple oxides on GaN. A change of insulator within one group's values was 0.63 eV off, against 1.03 eV for predicting no change, but among the metal oxides alone it was hardly better than predicting no change. Barriers for electrons failed the same check (1.6 eV off, no better than no change), and oxynitrides, the interface's own dipole and the other properties are unchecked.", "properties": {"barrier for holes": {"bar": "missed, with an error in a change of 0.63 eV, where 0.5 was allowed and predicting no change gives 1.03", "least_change_taken_as_resolved": "0.65 eV"}}, "failed": {"barrier for electrons": "an error in a change of 1.63 eV, against a bar of 0.50 and 1.60 for predicting no change"}}, "known_limit": "Against 12 measured cases on GaN and SiC, ten of this method's conduction edges were within about 0.8 eV, as often high as low. MgO's was about 3 eV too low, and that of an oxide of Al and Ti 1.5 eV too high. So a change in the barrier for electrons between insulators was no better than predicting none.", "caveats": ["By our own rule, a cell is partly crystallised if its cations' strongest Bragg peak is over half a perfect crystal's. Glassy ones have 0.15 to 0.4 of it, and some lie between.", "The hybrid's gaps of these glasses can miss those of real films by about 2 eV either way. Silica's is 9.9 eV against a measured 8.9 (Afanas'ev and Stesmans, 2000), and MgO's barriers on GaN are 2.3 eV for holes and 0.1 for electrons, against a measured 1.2 and 2.8 (Supardan and colleagues, 2019)."], "quench_ps": 14.7, "partly_crystallised": false, "density_g_cm3": 4.231, "optical_permittivity_zz": 4.124, "gap_ev": {"r2scan": 2.957, "hse06": 4.293, "dielectric_dependent_pbe0": 4.983, "dielectric_dependent_pbe0_with_vibrations": 4.804}, "cations": {"Ga": {"anions_around": 4.296, "median_bond_angstrom": 1.885}, "Ti": {"anions_around": 5.5, "median_bond_angstrom": 1.956}}, "largest_force_left_ev_angstrom": 0.036, "structure_from_learned_potential": {"lattice_angstrom": [[11.528, 0.0, 0.0], [0.0, 11.528, 0.0], [0.0, 0.0, 11.528]], "sites_fractional": [["O", 0.4588, 0.6559, 0.2832], ["Ga", 0.0252, 0.2473, 0.3194], ["O", 0.3905, 0.8837, 0.2767], ["O", 0.8601, 0.5147, 0.1763], ["Ga", 0.3359, 0.8828, 0.1137], ["O", 0.0584, 0.7505, 0.5502], ["Ga", 0.1015, 0.1723, 0.6016], ["O", 0.6377, 0.6941, 0.9086], ["O", 0.0364, 0.6276, 0.032], ["Ga", 0.7008, 0.328, 0.8629], ["O", 0.4138, 0.7602, 0.4838], ["O", 0.5123, 0.7724, 0.7413], ["N", 0.1788, 0.3174, 0.3222], ["O", 0.7835, 0.8817, 0.2809], ["O", 0.4635, 0.4086, 0.5667], ["O", 0.3126, 0.6663, 0.6964], ["O", 0.9745, 0.9267, 0.4156], ["O", 0.8118, 0.1389, 0.3338], ["Ga", 0.8915, 0.796, 0.3589], ["Ga", 0.5048, 0.2726, 0.2396], ["O", 0.9791, 0.1688, 0.9697], ["O", 0.6486, 0.5715, 0.1543], ["O", 0.5759, 0.9778, 0.8838], ["O", 0.6023, 0.5204, 0.4119], ["O", 0.0325, 0.2972, 0.6816], ["Ga", 0.5746, 0.5629, 0.9822], ["Ti", 0.726, 0.0242, 0.2538], ["O", 0.2614, 0.5826, 0.9256], ["Ga", 0.685, 0.6534, 0.477], ["Ga", 0.1192, 0.9687, 0.2644], ["O", 0.597, 0.0239, 0.3388], ["Ti", 0.6193, 0.434, 0.5682], ["O", 0.2452, 0.2126, 0.5425], ["Ga", 0.8848, 0.8917, 0.0762], ["Ti", 0.7378, 0.0236, 0.8198], ["O", 0.8229, 0.2809, 0.1012], ["O", 0.4132, 0.7927, 0.995], ["Ga", 0.1846, 0.454, 0.4179], ["O", 0.1818, 0.038, 0.3992], ["Ti", 0.4657, 0.0616, 0.74], ["O", 0.0624, 0.1301, 0.2144], ["O", 0.4032, 0.4072, 0.2486], ["O", 0.4254, 0.1894, 0.6638], ["Ti", 0.3947, 0.8154, 0.6274], ["O", 0.6608, 0.3359, 0.7108], ["Ti", 0.8202, 0.1368, 0.0383], ["O", 0.7188, 0.3056, 0.5094], ["Ga", 0.7355, 0.2015, 0.638], ["N", 0.3013, 0.385, 0.7722], ["Ga", 0.5339, 0.8231, 0.8961], ["Ga", 0.3509, 0.5456, 0.7972], ["O", 0.4972, 0.9518, 0.6046], ["O", 0.0923, 0.5705, 0.727], ["O", 0.2427, 0.8502, 0.6023], ["N", 0.8067, 0.6523, 0.3647], ["Ti", 0.3477, 0.3218, 0.6226], ["Ga", 0.4545, 0.0268, 0.2711], ["O", 0.0941, 0.3839, 0.8808], ["O", 0.7379, 0.8992, 0.7248], ["O", 0.039, 0.5242, 0.4321], ["O", 0.1964, 0.1692, 0.7852], ["O", 0.8296, 0.9799, 0.9412], ["Ga", 0.8954, 0.0617, 0.4514], ["Ti", 0.1284, 0.1005, 0.0517], ["O", 0.3454, 0.9585, 0.7645], ["N", 0.395, 0.1725, 0.3006], ["O", 0.8714, 0.0378, 0.146], ["Ti", 0.7426, 0.4113, 0.1305], ["O", 0.0009, 0.1785, 0.4706], ["O", 0.8481, 0.153, 0.7532], ["Ga", 0.7782, 0.6613, 0.1921], ["Ga", 0.2627, 0.1768, 0.3881], ["Ga", 0.1047, 0.6787, 0.4132], ["N", 0.6745, 0.576, 0.6237], ["O", 0.1505, 0.0119, 0.932], ["O", 0.6295, 0.0937, 0.7018], ["O", 0.6774, 0.8118, 0.5071], ["O", 0.0068, 0.6951, 0.2811], ["O", 0.1787, 0.8255, 0.3662], ["Ga", 0.1824, 0.9723, 0.7773], ["Ti", 0.5331, 0.1139, 0.0129], ["O", 0.4893, 0.2452, 0.081], ["Ga", 0.1287, 0.9148, 0.5059], ["Ti", 0.2698, 0.3366, 0.1779], ["O", 0.0957, 0.0174, 0.6389], ["O", 0.2267, 0.0009, 0.1452], ["O", 0.4512, 0.5442, 0.0778], ["Ti", 0.134, 0.4245, 0.7178], ["O", 0.2164, 0.4258, 0.5724], ["N", 0.6472, 0.3493, 0.2531], ["O", 0.4551, 0.0065, 0.1011], ["O", 0.1962, 0.448, 0.1132], ["O", 0.4226, 0.1552, 0.8838], ["O", 0.77, 0.0577, 0.5445], ["O", 0.9052, 0.3563, 0.3341], ["Ga", 0.0942, 0.7257, 0.1391], ["Ga", 0.3378, 0.6503, 0.0506], ["Ga", 0.6051, 0.6414, 0.7518], ["Ti", 0.6604, 0.9393, 0.5897], ["O", 0.6668, 0.0854, 0.115], ["O", 0.666, 0.4286, 0.9825], ["O", 0.8584, 0.3603, 0.8633], ["O", 0.1208, 0.821, 0.7925], ["N", 0.2565, 0.7369, 0.1594], ["O", 0.0327, 0.8792, 0.1436], ["O", 0.5063, 0.5331, 0.8272], ["Ga", 0.1222, 0.5118, 0.9786], ["Ga", 0.7592, 0.2901, 0.3564], ["O", 0.8065, 0.76, 0.0781], ["O", 0.688, 0.1759, 0.9221], ["Ga", 0.9172, 0.5244, 0.3307], ["Ti", 0.3371, 0.7453, 0.3412], ["Ti", 0.1521, 0.7203, 0.6858], ["Ti", 0.2868, 0.2454, 0.8763], ["Ti", 0.9641, 0.2599, 0.8354], ["Ti", 0.5255, 0.5244, 0.2576], ["O", 0.232, 0.2293, 0.0378], ["O", 0.2461, 0.6014, 0.3868]]}, "structure_after_r2scan": {"lattice_angstrom": [[11.693, -0.006, -0.152], [-0.006, 11.371, 0.082], [-0.152, 0.082, 11.509]], "sites_fractional": [["O", 0.4554, 0.6575, 0.2808], ["Ga", 0.0256, 0.2445, 0.3185], ["O", 0.3883, 0.8842, 0.2758], ["O", 0.8562, 0.516, 0.18], ["Ga", 0.3351, 0.8814, 0.112], ["O", 0.0643, 0.7481, 0.5478], ["Ga", 0.1084, 0.175, 0.6039], ["O", 0.6355, 0.6964, 0.9135], ["O", 0.0368, 0.6252, 0.0294], ["Ga", 0.7018, 0.3315, 0.8637], ["O", 0.4109, 0.7586, 0.4836], ["O", 0.5075, 0.7711, 0.7448], ["N", 0.1772, 0.3171, 0.3211], ["O", 0.7766, 0.8781, 0.2899], ["O", 0.4584, 0.4149, 0.5725], ["O", 0.3119, 0.6646, 0.6945], ["O", 0.9729, 0.9256, 0.4199], ["O", 0.8123, 0.1364, 0.3368], ["Ga", 0.892, 0.7945, 0.3624], ["Ga", 0.5054, 0.2719, 0.2402], ["O", 0.9772, 0.1682, 0.9701], ["O", 0.6454, 0.5746, 0.1568], ["O", 0.575, 0.9786, 0.8831], ["O", 0.5998, 0.5212, 0.4127], ["O", 0.0292, 0.2968, 0.6817], ["Ga", 0.5732, 0.5634, 0.9868], ["Ti", 0.7253, 0.0227, 0.2552], ["O", 0.2611, 0.5843, 0.9237], ["Ga", 0.6869, 0.6521, 0.4794], ["Ga", 0.1227, 0.9676, 0.2588], ["O", 0.5947, 0.0355, 0.3323], ["Ti", 0.6138, 0.4348, 0.5721], ["O", 0.2489, 0.2123, 0.5388], ["Ga", 0.8858, 0.8914, 0.0752], ["Ti", 0.7336, 0.0213, 0.8216], ["O", 0.8239, 0.2805, 0.103], ["O", 0.4126, 0.7905, 0.9978], ["Ga", 0.1838, 0.4509, 0.4193], ["O", 0.1816, 0.0375, 0.3953], ["Ti", 0.469, 0.0603, 0.7374], ["O", 0.0645, 0.1315, 0.2088], ["O", 0.4046, 0.4074, 0.2521], ["O", 0.4308, 0.1902, 0.66], ["Ti", 0.3937, 0.8145, 0.6262], ["O", 0.6582, 0.3362, 0.7111], ["Ti", 0.8197, 0.1357, 0.04], ["O", 0.7168, 0.3079, 0.5105], ["Ga", 0.7349, 0.2026, 0.6381], ["N", 0.3034, 0.3851, 0.7777], ["Ga", 0.5287, 0.8229, 0.8988], ["Ga", 0.3532, 0.5451, 0.8007], ["O", 0.498, 0.9515, 0.604], ["O", 0.0939, 0.5693, 0.7289], ["O", 0.2444, 0.8536, 0.6003], ["N", 0.8084, 0.6487, 0.3707], ["Ti", 0.3465, 0.3222, 0.6263], ["Ga", 0.4518, 0.0284, 0.2663], ["O", 0.0945, 0.3801, 0.8816], ["O", 0.7316, 0.8947, 0.7285], ["O", 0.0416, 0.5228, 0.4307], ["O", 0.2067, 0.1779, 0.7623], ["O", 0.8306, 0.9798, 0.9419], ["Ga", 0.897, 0.0614, 0.4582], ["Ti", 0.1297, 0.1046, 0.0484], ["O", 0.3493, 0.9572, 0.7631], ["N", 0.3877, 0.1742, 0.2909], ["O", 0.8689, 0.0345, 0.1517], ["Ti", 0.7423, 0.4102, 0.1329], ["O", 0.0053, 0.1773, 0.4707], ["O", 0.8452, 0.1535, 0.756], ["Ga", 0.7748, 0.6624, 0.1975], ["Ga", 0.264, 0.1757, 0.3862], ["Ga", 0.1058, 0.6782, 0.4096], ["N", 0.6688, 0.5768, 0.628], ["O", 0.164, 0.033, 0.9202], ["O", 0.6307, 0.0938, 0.6997], ["O", 0.6731, 0.8111, 0.5072], ["O", 0.0035, 0.6981, 0.2793], ["O", 0.1781, 0.8253, 0.3615], ["Ga", 0.1892, 0.9713, 0.7718], ["Ti", 0.5346, 0.1148, 0.0121], ["O", 0.4959, 0.2467, 0.0802], ["Ga", 0.1284, 0.9155, 0.5025], ["Ti", 0.2706, 0.3365, 0.1813], ["O", 0.0969, 0.0163, 0.6364], ["O", 0.2258, 1.0, 0.1397], ["O", 0.4508, 0.5397, 0.0782], ["Ti", 0.1344, 0.421, 0.7209], ["O", 0.2131, 0.4238, 0.5762], ["N", 0.6483, 0.3471, 0.2532], ["O", 0.4539, 0.0072, 0.0987], ["O", 0.2021, 0.4521, 0.1129], ["O", 0.4231, 0.1562, 0.8816], ["O", 0.7721, 0.0567, 0.5478], ["O", 0.9044, 0.3527, 0.3363], ["Ga", 0.093, 0.7241, 0.1375], ["Ga", 0.3363, 0.6463, 0.0535], ["Ga", 0.605, 0.6428, 0.7562], ["Ti", 0.6594, 0.9392, 0.5897], ["O", 0.6696, 0.079, 0.1101], ["O", 0.6686, 0.4305, 0.9842], ["O", 0.8572, 0.3645, 0.8611], ["O", 0.1293, 0.8202, 0.7939], ["N", 0.2541, 0.7351, 0.1568], ["O", 0.0352, 0.8813, 0.1353], ["O", 0.5071, 0.5325, 0.8307], ["Ga", 0.1243, 0.5119, 0.9752], ["Ga", 0.7592, 0.2883, 0.3602], ["O", 0.8046, 0.7616, 0.083], ["O", 0.6885, 0.177, 0.9214], ["Ga", 0.9153, 0.521, 0.335], ["Ti", 0.3349, 0.7428, 0.34], ["Ti", 0.1553, 0.7187, 0.686], ["Ti", 0.2869, 0.2401, 0.8755], ["Ti", 0.9589, 0.2604, 0.8335], ["Ti", 0.5245, 0.5259, 0.2583], ["O", 0.234, 0.2327, 0.0391], ["O", 0.2454, 0.5998, 0.3865]]}, "run_times": ["r²SCAN and HSE06 on the channel's crystal in our DFT code (8 atoms): 8 s on 16 vCPUs (Intel Xeon).", "melt, quench and vibrations of the glass with PET-MAD, 6 runs (118 atoms): 2,036 to 2,342 s each on 4 vCPUs (AMD EPYC).", "r²SCAN relaxation of the glass in our DFT code, 6 runs (118 atoms): 258 to 936 s each on 16 vCPUs (Intel Xeon).", "levels of the glass in our DFT code, once with HSE06 and twice with dielectric-dependent PBE0, 6 runs (118 atoms): 484 to 1,253 s each on 16 vCPUs (AMD EPYC, Intel Xeon).", "melt and quench of the insulator on the channel with PET-MAD, 10 runs (284 atoms): 978 to 1,568 s each on 16 vCPUs (AMD EPYC).", "r²SCAN relaxation of the stack in our DFT code, 10 runs (380 atoms): 224 to 611 s each on 16 vCPUs (Intel Xeon)."]}